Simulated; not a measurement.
{"formula": "HfN", "space_group": "Fm-3m", "property": "relaxed structure and ground state", "method": {"name": "vdW-DF-cx", "program": "VASP 6.6.1", "in_general": "The crystal is relaxed with density functional theory in VASP, a plane-wave PAW code, using vdW-DF-cx, a nonlocal van der Waals functional, with spin. DFT starts from a learned potential's guess (PET-MAD or PET-OMat) where that lies near the starting structure, and from the starting structure too where the guess goes far. A few collinear magnetic orders are tried wherever a moment survives, and the relaxation keeps the starting symmetry unless such an order lowers it. All this is at 0 K, for perfectly ordered crystals, without zero-point energy, spin–orbit coupling or a Hubbard U. VASP gives the energies, forces and stresses, and our own optimiser moves the atoms and the cell, with the stress corrected for the finite cutoff."}, "values": {"volume_Å3_per_atom": 11.47, "density_g_per_cm3": 13.93, "formation_energy_eV_per_atom": -1.933, "band_gap_eV": 0.0, "magnetic_order": "none"}, "structure": {"cell": {"a": 4.511}, "sites": [["Hf", "4a", 0, 0, 0], ["N", "4b", 0.5, 0.5, 0.5]], "relaxed_in": "vdW-DF-cx", "starting_structure": "a measured one from the Crystallography Open Database", "before_relaxation": {"space_group": "Fm-3m", "cell": {"a": 4.518}, "sites": [["Hf", "4a", 0, 0, 0], ["N", "4b", 0.5, 0.5, 0.5]]}}, "measured": ["Measured at an unlisted temperature: a = 4.518 Å (Rudy, Metallurgical Transactions 1, 1249, 1970; COD 1539063). The relaxed volume is 0.5% smaller."], "notes_on_the_results": {"notes": ["Relaxed HfN: space group Fm-3m, 2 atoms in the primitive cell, 11.47 Å³ per atom, 13.93 g/cm³", "Neighbours: Hf has 6 N at 2.26 Å and 12 Hf at 3.19 Å [HfN₆ octahedron]. N has 6 Hf at 2.26 Å.", "Formation energy: −1.933 eV per atom, from hcp Hf (space group P6_3/mmc) and N₂ molecules.", "Magnetism: no moments. No lower state came from starting with parallel spins.", "Band gap (vdW-DF-cx): none, so it is a metal. The density of states at the Fermi level, averaged over about 0.1 eV, is 0.30 per eV per atom."]}, "run_times": {"this_calculation": ["VASP, vdW-DF-cx single point, 3 runs (2 atoms, light settings): from 9 s (6×6×6 k-mesh, spin-polarised) to 13 s (12×12×12 k-mesh, spin-polarised) on 16 vCPUs (AMD EPYC), summing to 33 s.", "The learned potential PET-OMat, finite-difference Hessian to precondition DFT's relaxation, 2 runs (2 atoms): 8 to 9 s each on 4 vCPUs (AMD EPYC).", "VASP, vdW-DF-cx relaxation, 2 runs (2 atoms, 3 steps): 22 s (2,000 k-points) and 38 s (17×17×17 k-mesh) on 16 vCPUs (AMD EPYC).", "VASP, vdW-DF-cx single point with band energies (2 atoms, 12×12×12 k-mesh, bands at 177 k-points): 23 s on 16 vCPUs (AMD EPYC).", "Together these used 32 vCPU-minutes."]}}